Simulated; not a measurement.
{"formula": "Sr2Rh4AgSb3", "space_group": "P-4m2", "property": "orbital make-up of the electronic states", "method": {"name": "r²SCAN, with Löwdin's projections of the states", "program": "our DFT code", "known_error": "In our tests on 61 crystals, our DFT code and VASP agreed within 0.05 eV on a centre and 1 point on a share nine times in ten, but another choice of orbitals often changes a share by 10 to 60% of itself, and typically moves a centre by 0.1 eV, or by 0.3 for an early metal's d and 0.7 for a metal's p."}, "notes": ["Our DFT code projects the states on free atoms' orbitals, made orthogonal by Löwdin's method, and our own script averages over energy, so counts and shares are approximate.", "A shell's centre is the mean energy of the middle 80% of its filled states, over all its element's atoms, and its marks are the means around their 10% and 90% points. Its count includes its share of the bonds, so a formally empty shell has one too.", "Energies are from the Fermi level, and states are counted down to −12 eV, or −17 for Sb 5s and Sb 5p. A shell may have gaps between its marks, so its centre is a mean and needn't be a level. Weight in a distant band can pull a mark far out, and the centre too.", "Densities of states are of both spins, and are converged to about 5%, except beside narrow peaks and in dips. Those at the Fermi level are averaged over about 0.1 eV, so beside a steep edge they take in its tail.", "The rest of the states lies in shells that aren't named, such as most elements' outer s, or in no orbital, as between the atoms. Most metals' empty p shells aren't projected on, so their neighbours' counts and shares take in part of that weight.", "The empty d shell of Sr is projected on for the shares, and not for the counts.", "The d shell of Sr is wide enough to take in part of the neighbours' states, so its weight at the Fermi level can be too high.", "These states are calculated without spin–orbit coupling, which would split Sb 5p."], "values": {"filled_shells": {"Rh 4d": {"electrons_per_atom": 8.6, "centre_eV": -2.37, "lower_mark_eV": -4.5, "upper_mark_eV": -1.0}, "Ag 4d": {"electrons_per_atom": 9.8, "centre_eV": -4.83, "lower_mark_eV": -5.5, "upper_mark_eV": -2.8}, "Sb 5s": {"electrons_per_atom": 1.6, "centre_eV": -10.19, "lower_mark_eV": -10.7, "upper_mark_eV": -6.1}, "Sb 5p": {"electrons_per_atom": 3.6, "centre_eV": -3.74, "lower_mark_eV": -5.3, "upper_mark_eV": -0.8}}, "states_at_the_fermi_level_per_eV_per_atom": 0.64, "mean_states_per_eV_per_atom_in_ranges_from_the_fermi_level": {"−1.5 to 0 eV": 0.74, "−0.3 to 0 eV": 0.57, "0 to 0.3 eV": 0.7, "0 to 1.5 eV": 0.49}, "shares_at_the_fermi_level_percent": {"Rh 4d": 47, "Sb 5p": 27, "Sr 4d": 13, "Sb 5s": 2, "Ag 4d": 2, "the rest": 9}, "states_at_the_fermi_level_per_eV_per_atom_of_its_element": {"Sr 4d": 0.43, "Rh 4d": 0.76, "Ag 4d": 0.11, "Sb 5s": 0.044, "Sb 5p": 0.57}}, "structure": {"cell": {"a": 4.439, "c": 10.933}, "sites": [["Sr", "2g", 0, 0.5, 0.2572], ["Rh", "1a", 0, 0, 0], ["Rh", "1b", 0.5, 0.5, 0], ["Rh", "2g", 0, 0.5, 0.6351], ["Ag", "1c", 0.5, 0.5, 0.5], ["Sb", "1d", 0, 0, 0.5], ["Sb", "2g", 0, 0.5, 0.8696]], "relaxed_in": "r²SCAN", "starting_structure": "a calculated one from the Alexandria database"}, "ground_state": {"method": "r²SCAN", "program": "our DFT code", "energy_above_hull_meV_per_atom": 7, "magnetic_order": "none"}, "notes_on_the_results": {"notes": ["Within 1.5 eV of the Fermi level the density of states, per eV and atom and averaged over about 0.1 eV, is highest (1.63) at the lower end of that range. Within 1.5 eV of the Fermi level it is lowest (0.34) at the upper end of that range."]}, "run_times": {"this_property": ["Our DFT code, r²SCAN single point with density of states, 2 runs (10 atoms, 256 k-points, 1,350-point k-mesh for the density of states): 30 to 44 s each on 16 vCPUs (AMD EPYC).", "Of these, the runs added for the analysis of the shells (methods run: r²SCAN) used 12 vCPU-minutes.", "Of these, the runs added for the analysis of the Fermi level (methods run: r²SCAN) used 8.0 vCPU-minutes.", "A calculation may also rest on runs that weren't added for it."]}}